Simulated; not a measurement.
{"property": "migration barrier of a dopant or an impurity", "host": "Pt", "host_structure": "fcc", "guest": "B", "defect": "interstitial B", "definition": "The highest point of the lowest path that was found on which the guest can travel without end in at least one direction, counted from the defect's lowest form (a form is a relaxed local minimum). As for diffusion in equilibrium, the path needn't pass through that form, though a guest that starts there has to get out of it first. The guest may take a host atom's site while that atom stays beside it (within 3.3 Å for the lowest form, unless the path has a lower one, and about 4.7 Å on the way). It leaves out the energy to form the defect, and any trapping at others.", "method": "Plane-wave PAW DFT in our DFT code, on the host's r²SCAN lattice, with the supercell fixed and all atoms free. Forms were relaxed from many starts and joined by climbing-image elastic bands, in r²SCAN at 420 eV, in 108 sites with 2×2×2 k-points. In all it took 10 relaxations and 7 bands in r²SCAN. r²SCAN's barrier is from single points on the deciding structures, at 520 eV with 4×4×4 k-points. It has no spin polarisation. There is no zero-point, thermal, spin–orbit or added dispersion term.", "known_errors": "r²SCAN missed 13 measured barriers of H, C, N and O in elemental metals by 0.18 eV on average (at worst 0.60 too high). No compound was checked. The search can miss a lower form or path. A second one, with other random starts and twice the effort, moved 3 of 97 barriers by over 0.1 eV. VASP, on the same structures, came within 0.02 eV of 18 r²SCAN barriers of closed-shell defects in hosts with a gap, on average, and 0.11 at worst.", "migration_barrier_eV": {"r2SCAN": 1.22}, "r2SCAN_barrier_is_for_travel": "in all three dimensions", "directions": {"about": "These are r²SCAN's as relaxed, and those by extent count from form A. Directions and planes are in the conventional cell, and stand for their equivalents, which together may span more dimensions than one path does. All but the lowest had a lighter search, and so are upper bounds.", "r2SCAN_barriers_by_extent_of_travel_eV": {"in all three dimensions": 1.27}}, "path": {"about": "Structures and energies here are r²SCAN's as relaxed, before the final single points, and energies count from form A. A letter stands for all of a form's copies by symmetry, and a hop may be taken either way. Up to five of the lowest forms are listed, with those on the path. Other atoms than those named may lie well off their sites.", "forms": {"A": {"r2SCAN_energy_eV": 0.0, "is": "B between the sites. Nearest to the guest are 6 Pt at 2.07 Å."}, "B": {"r2SCAN_energy_eV": 1.04, "is": "B between the sites. Nearest to the guest are 4 Pt at 1.95 Å."}}, "hops": [{"hop": 1, "between": ["A", "B"], "largest_moves": "B by 1.7 Å", "r2SCAN_energies_along_it_eV": [0.0, 0.2, 0.93, 1.27, 1.12, 1.04], "is_the_highest": true}], "a_sequence_of_hops_that_repeats": [1, 1], "at_the_highest_saddle": "Nearest to the guest are 3 Pt at 1.92 to 1.93 Å and 1 Pt at 2.25 Å."}, "r2SCAN_as_relaxed_by_sites_in_the_supercell_eV": {"108": 1.27}, "structures": {"about": "The cells are the host's r²SCAN ones. The atoms are those within 4.5 Å of the guest, in Å from it, as r²SCAN relaxed them. The saddle needn't lie beside the lowest form.", "space_group": "Fm-3m (225)", "conventional_cell_ang": [[3.94, 0.0, 0.0], [0.0, 3.94, 0.0], [0.0, 0.0, 3.94]], "supercell_ang": [[0.0, 0.0, 11.82], [11.82, 0.0, 0.0], [0.0, 11.82, 0.0]], "lowest_form": ["B 0.00 0.00 0.00", "Pt 0.00 0.00 -2.07", "Pt -2.07 0.00 0.00", "Pt 0.00 2.07 0.00", "Pt 2.07 0.00 0.00", "Pt 0.00 0.00 2.07", "Pt 0.00 -2.07 0.00", "Pt -1.99 1.99 -1.99", "Pt 1.99 1.99 -1.99", "Pt -1.99 1.99 1.99", "Pt -1.99 -1.99 -1.99", "Pt 1.99 1.99 1.99", "Pt 1.99 -1.99 -1.99", "Pt -1.99 -1.99 1.99", "Pt 1.99 -1.99 1.99", "Pt 0.00 1.99 -3.96", "Pt 0.00 3.96 -1.99", "Pt -3.96 1.99 0.00", "Pt -3.96 0.00 -1.99", "Pt -1.99 3.96 0.00", "Pt -1.99 0.00 -3.96", "Pt 1.99 3.96 0.00", "Pt 1.99 0.00 -3.96", "Pt 0.00 3.96 1.99", "Pt 3.96 1.99 0.00", "Pt -3.96 0.00 1.99", "Pt 0.00 -1.99 -3.96", "Pt 3.96 0.00 -1.99", "Pt -3.96 -1.99 0.00", "Pt 0.00 1.99 3.96", "Pt -1.99 0.00 3.96", "Pt 0.00 -3.96 -1.99", "Pt -1.99 -3.96 0.00", "Pt 3.96 0.00 1.99", "Pt 1.99 0.00 3.96", "Pt 0.00 -1.99 3.96", "Pt 3.96 -1.99 0.00", "Pt 0.00 -3.96 1.99", "Pt 1.99 -3.96 0.00"], "highest_saddle": ["B 0.00 0.00 0.00", "Pt 0.74 1.61 0.75", "Pt 0.74 -0.75 -1.61", "Pt -1.61 -0.75 0.74", "Pt -1.30 1.30 -1.30", "Pt 2.56 -0.59 0.58", "Pt 0.58 -0.59 2.56", "Pt 0.58 -2.57 0.58", "Pt 2.58 1.37 -1.38", "Pt -1.38 1.37 2.59", "Pt -1.38 -2.59 -1.38", "Pt 0.62 3.36 -1.37", "Pt 0.62 1.37 -3.36", "Pt -1.37 3.36 0.63", "Pt -3.37 1.36 0.63", "Pt -1.37 -0.63 -3.36", "Pt -3.37 -0.63 -1.37", "Pt 2.62 1.41 2.62", "Pt 2.62 -2.63 -1.41", "Pt -1.42 -2.62 2.62", "Pt 2.65 3.43 0.61", "Pt 2.65 -0.61 -3.44", "Pt 0.60 3.43 2.66", "Pt 0.60 -2.66 -3.44", "Pt -3.44 -0.61 2.66", "Pt -3.44 -2.66 0.61", "Pt 2.55 -2.56 2.56"]}, "warnings_in_any_run_including_those_set_aside": {"cutoff_below_recommended": "The cutoff of 420 eV is below the recommended 500 eV.", "neb_end_point": "The first end point is at least 1.031 eV higher than another geometry on the same side of the energy maximum, so the barrier from this end point is underestimated."}, "run_times": ["a stretch of the search, which is many r²SCAN relaxations and elastic bands, in our DFT code, 2 runs (109 atoms): 1,208 to 6,207 s each on 16 vCPUs (AMD EPYC).", "r²SCAN single point, at the higher cutoff and on the finer mesh, in our DFT code, 2 runs (109 atoms): 591 to 601 s each on 16 vCPUs (AMD EPYC)."]}